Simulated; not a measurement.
{"formula": "Ba3IrO6", "space_group": "P4/mnc", "property": "magnetic ordering temperature, exchange couplings and magnons", "method": {"name": "r²SCAN linear response, with a classical Monte Carlo", "program": "The DFT code and UppASD 6.0.2", "known_error": "On insulators it came within a fifth of the measured ordering temperature for 10 of 16 in our first test, but within a quarter for only 3 of 11 in a second, where it gave 0.5 to 5 times the measured one."}, "notes": ["These values belong to the calculated collinear order, which may well not be the real one, and another order would have others.", "The spins are turned slightly, with all the electrons free to relax, and the energy is mapped on E = −Σ J e·e over pairs of unit vectors, so a positive J favours parallel spins.", "The response is on a k-mesh of 54 points, with 412 empty bands and a smearing of 0.05 eV.", "The model leaves out anisotropy, which can hold a collinear order against a small gain.", "The Curie–Weiss temperature is much rougher than an ordering temperature, and can have the wrong sign where couplings compete.", "A coupling's neighbours are the number of such pairs that an atom of its first site has, on average.", "With the same couplings, quantum spins S would have mean-field and Curie–Weiss temperatures (S + 1)/S times as large as these classical ones.", "An element's sites are numbered as they come in the structure.", "The values leave out spin–orbit coupling.", "The remaining notes are on the crystal's structure and ground state.", "The magnetic orders were compared without spin–orbit coupling, which is strong on Ir, and can change which is lowest.", "r²SCAN can choose the wrong magnetic order, or give one to a crystal that really has none."], "caution": "Some of these results are doubtful; see the notes after them.", "structure": {"cell": {"a": 6.134, "c": 8.931}, "sites": [["Ba", "2a", 0, 0, 0], ["Ba", "4d", 0, 0.5, 0.25], ["Ir", "2b", 0, 0, 0.5], ["O", "4e", 0, 0, 0.2821], ["O", "8h", 0.2229, 0.3521, 0]], "relaxed_in": "r²SCAN", "starting_structure": "a calculated one from the Alexandria database"}, "values": {"neel_temperature_K": null, "mean_field_temperature_K": null, "curie_weiss_temperature_K": -154, "model_keeps_the_order": false, "magnon_bandwidth_meV": null, "mean_spins_with_what_they_induce_μB": {"Ir": 2.88}, "chief_couplings": [{"pair": "Ir–Ir", "distance_Å": 6.13, "neighbours": 4, "spins": "opposed", "J_meV": -3.15}, {"pair": "Ir–Ir", "distance_Å": 6.23, "neighbours": 8, "spins": "half opposed", "J_meV": -3.35}, {"pair": "Ir–Ir", "distance_Å": 8.68, "neighbours": 4, "spins": "parallel", "J_meV": -0.16}]}, "ground_state": {"method": "r²SCAN", "program": "dft", "energy_above_hull_meV_per_atom": 17, "magnetic_order": "antiferromagnetic"}, "notes_on_the_results": {"notes": ["In this calculation it is an insulator. The moments on O1 (0.13 μB) and O2 (0.17 μB) count as induced, and not as spins.", "All of one atom's couplings add up to: Ir +10.7 meV. In such a sum each counts as positive where it favours this order. The model fades them out between 7 and 14 Å, and each sum is of the faded ones, though the chief couplings are given whole. Pairs that the crystal's symmetry relates have different couplings in this order, which no Heisenberg model on a rigid lattice would give. The couplings are therefore averaged, and then add up to: Ir +12.1 meV. In the model, parallel spins lie 26 meV per spin above this order, with the structure held.", "Cooled in UppASD, the model ends in a spiral or canted state, 0.79 meV per spin below this order. That gain is 11.5% of the cooled state's energy. In that state the Ir–Ir pairs at 6.13 Å that are opposed in this order have a mean cosine of +0.75, and the Ir–Ir pairs at 6.23 Å that are parallel in this order have a mean cosine of −0.75. That is for the averaged couplings. With those that were calculated, a small turn lowers this order's energy markedly, so a canted state or another order may lie lower.", "In a classical Monte Carlo (UppASD) the cooled state orders at 21 K, against 53 K in mean field. Since that state isn't the collinear order that was calculated, neither of its temperatures is given as a value. Couplings from small turns may not hold so far from the calculated order, so they suggest only that turning some spins would lower it.", "In our tests this response put near neighbours' couplings up to about 4 meV too far in favour of the order that it started from. With couplings as weak as these, that can decide whether the order is stable, and raise its temperature.", "The remaining notes are on the crystal's structure and ground state.", "The crystal lies 17 meV per atom above another structure of this formula, one from OQMD in space group C2/m.", "Without a U, the gap in r²SCAN of a compound with moments on an open d shell can be several times too narrow."]}, "run_times": {"this_property": ["r²SCAN single point (40 atoms, 3×3×3 k-mesh, spin-polarised, light settings): 10 s on 16 vCPUs (AMD EPYC).", "r²SCAN single point with exchange couplings (40 atoms, 54 k-points, spin-polarised): 11 min on 16 vCPUs (AMD EPYC).", "UppASD, classical Heisenberg Monte Carlo temperature scan with the model's ground state (4 spins and 140 couplings per cell, supercells of some thousands of spins): 34 s on 16 vCPUs (AMD EPYC).", "Together these used 3.2 vCPU-hours."]}}